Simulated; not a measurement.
{"material": "amorphous SiO₂/largely crystalline HfO₂ with an oxide layer of 75% Sn and 25% Li", "family": "dipole layers between amorphous silica and largely crystalline hafnia", "design": {"dopant": "Sn", "codopant": "Li", "share": 25}, "added_cations_1e14_per_cm2": {"Li": 1.81, "Sn": 5.44}, "method": "Learned potentials made this structure. NEP89 quenched the two films, and PET-MAD relaxed them, and then, with every mass set to 25 u, melted the middle of the stack at 5000 K, held it at 3200 K for 4.5 ps, cooled it to 1400 K in 9 ps and then to 100 K, and relaxed it. r²SCAN at 500 eV (PAW, Γ point, dipole correction) then relaxed it for up to 12 steps, towards 0.12 eV/Å. Atoms tagged 0 stayed where the potentials put them, and those tagged 2 moved as one body. The undoped stacks' and crystalline oxides' values were calculated beforehand in the DFT code, with the same PAW files. A threshold shift is the vacuum step of a blank, which is the same stack with a layer of HfO₂, less this stack's.", "check_against_measurements": "This method missed its check: for six elements, differences between mean shifts were 0.32 V off, where 0.25 was allowed and predicting no change gives 0.44. That supports a large change's direction, and not its size. The other quantities are unchecked. No measured shift was compared for Li. No measured shift was compared for Sn.", "limits": "There is no silicon channel, gate metal or fixed charge, and the layer was put at the interface by hand. The potentials have no explicit long-range electrostatics. PET-MAD's energies favour large dipoles more than r²SCAN's do, so it probably exaggerates differences between layers. The slab's free faces can set its gap. The melt's height is fixed by an assumed volume for each oxide, which the added thickness mostly repeats.", "note": "This is one small glass. Its step scatters from glass to glass by 0.6 to 1.2 V, depending on the layer, so only the mean of many is a prediction. A state's shares are as the DFT code divides it among the atoms, and another division would give other shares.", "zero_of_the_shifts": "The blank only adds HfO₂ to HfO₂, which should shift nothing, yet its vacuum step lies 0.26 ± 0.05 V from that of the stack with no layer, for an unknown cause. So the zero of these shifts is unsure by about that much, and those from the blank were mostly more negative than the measured ones.", "threshold_shift_of_all_cells_V": {"mean": -0.307, "standard_error": 0.076, "cells": 122, "mean_from_the_stack_with_no_layer": -0.059}, "r2SCAN": {"vacuum_step_hafnia_less_silica_eV": -1.555, "slab_gap_eV": 3.0, "highest_filled_state_shares": {"O": 0.96, "Si": 0.01, "Hf": 0.01, "Sn": 0.03, "Li": 0.0}, "lowest_empty_state_shares": {"O": 0.6, "Si": 0.02, "Hf": 0.02, "Sn": 0.35, "Li": 0.01}, "threshold_shift_V": -0.085, "largest_force_left_eV_per_angstrom": 0.095, "dopants": {"Li": {"effective_coordination_number": 2.62, "oxygen_bond_angstrom": 1.975, "share_of_its_oxygens_on_Si": 1.0, "share_of_its_oxygens_on_Hf": 0.0}, "Sn": {"effective_coordination_number": 4.36, "oxygen_bond_angstrom": 1.973, "share_of_its_oxygens_on_Si": 0.47, "share_of_its_oxygens_on_Hf": 0.21}}, "Si_O_Si_bridges": 42, "oxygens_on_one_Si": 12, "O_O_bonds": 0}, "HSE06_on_that_structure": {"vacuum_step_hafnia_less_silica_eV": -1.703, "slab_gap_eV": 4.165}, "structure_from_the_learned_potentials": {"cell_angstrom": [10.5, 10.5, 29.0], "elements": "O O Si O Si O Si O O O O Si O Si O O Si O O O O O O Si O O O O Si O O O Si Si Si O O Si O O Si O Si O O Si Si O O Si O Si Si O Si Si O O O O O O O O O O O Si O O Si Si O O Hf Hf O O O Hf Hf O O O O Hf Hf O Hf O Hf Hf O O O O O O O Hf Hf O O O O O O O O O Hf Hf O O O Hf Hf O O Hf O Hf O O O O Hf O Hf Hf O Hf Hf O O O O O Hf O Hf O O O O O O O O O O Sn Li O Sn Sn O Sn O Sn O Li Sn O O", "tags": "000011001110110101010000001100001000010110110011101011110100011001001010111221221112122122212111212211112111122112121222212221112221122212121221111111111111111111111", "positions_angstrom": [[2.664, 7.051, 7.525], [5.564, 3.476, 7.996], [6.219, 0.589, 7.026], [2.446, 10.055, 8.936], [5.547, 2.771, 11.513], [6.536, 9.901, 9.935], [6.163, 3.412, 6.495], [1.375, 8.033, 5.492], [8.352, 8.986, 11.475], [7.055, 7.098, 10.187], [0.154, 7.282, 12.293], [8.824, 4.387, 7.314], [5.605, 8.354, 11.755], [4.62, 1.269, 13.982], [7.292, 1.156, 8.138], [1.049, 5.327, 10.815], [5.41, 6.345, 6.002], [4.091, 7.306, 9.736], [6.736, 7.254, 5.693], [0.18, 9.822, 10.309], [0.376, 8.959, 7.743], [8.032, 5.595, 7.993], [9.531, 3.603, 8.554], [0.558, 3.048, 8.576], [3.46, 4.846, 8.574], [6.916, 9.828, 6.291], [6.328, 3.775, 12.514], [4.83, 1.613, 12.388], [0.179, 8.973, 6.145], [4.008, 6.889, 5.308], [3.392, 2.081, 8.596], [5.607, 4.732, 5.678], [0.621, 3.878, 11.454], [7.649, 8.38, 6.484], [3.836, 6.4, 8.452], [9.908, 4.815, 6.173], [5.872, 1.86, 6.029], [9.476, 10.184, 11.31], [5.21, 6.528, 7.601], [1.425, 7.715, 9.875], [7.077, 1.856, 15.773], [7.77, 8.082, 8.094], [4.334, 7.359, 11.318], [9.574, 6.76, 9.81], [9.162, 8.438, 5.846], [3.307, 0.58, 7.974], [8.167, 6.834, 9.038], [9.58, 3.731, 11.815], [7.068, 3.186, 16.706], [0.934, 4.253, 6.067], [1.594, 3.622, 12.711], [4.21, 3.451, 8.86], [7.261, 0.823, 9.727], [2.001, 8.804, 17.782], [1.122, 9.148, 9.186], [6.912, 8.591, 10.839], [0.987, 2.714, 5.446], [4.527, 3.44, 10.455], [1.383, 4.032, 7.597], [1.86, 5.415, 5.434], [4.829, 0.07, 7.722], [0.964, 2.906, 10.124], [6.666, 2.104, 10.517], [2.594, 0.757, 6.519], [7.766, 3.491, 6.514], [7.073, 8.46, 18.973], [0.278, 0.039, 5.638], [2.464, 6.873, 5.905], [3.117, 8.091, 12.087], [0.528, 1.597, 7.827], [0.42, 6.795, 10.762], [1.073, 1.298, 6.298], [4.787, 5.247, 17.964], [2.176, 1.587, 17.78], [9.029, 5.098, 19.548], [2.457, 8.736, 23.271], [0.987, 8.739, 21.878], [4.842, 10.434, 20.023], [8.958, 8.747, 21.671], [2.459, 1.734, 23.271], [8.877, 8.9, 19.587], [10.199, 10.496, 19.948], [2.367, 10.48, 19.66], [1.312, 10.488, 23.692], [8.399, 1.839, 14.809], [2.458, 5.232, 23.269], [10.375, 3.486, 22.156], [2.424, 3.639, 19.215], [7.712, 5.238, 23.255], [3.756, 6.985, 23.641], [5.121, 6.987, 22.166], [3.485, 1.686, 19.449], [3.755, 10.486, 23.646], [4.781, 7.012, 20.008], [4.065, 4.709, 14.586], [0.887, 6.669, 15.897], [8.958, 1.737, 21.673], [5.124, 1.767, 18.233], [0.99, 5.235, 21.873], [5.119, 10.486, 22.168], [3.579, 5.276, 19.606], [7.719, 3.298, 19.533], [4.736, 8.791, 17.931], [2.258, 6.768, 19.198], [3.704, 8.74, 21.685], [0.125, 0.06, 15.962], [9.814, 7.008, 19.953], [4.858, 3.561, 20.068], [6.922, 7.38, 16.451], [6.234, 8.738, 21.872], [5.122, 3.486, 22.165], [0.968, 3.311, 17.816], [10.23, 3.456, 20.06], [6.236, 1.735, 21.879], [9.947, 8.713, 17.924], [10.377, 6.987, 22.154], [3.357, 8.745, 19.428], [9.009, 6.99, 23.624], [6.566, 10.485, 23.69], [7.711, 8.738, 23.257], [8.962, 5.239, 21.67], [5.979, 7.036, 18.061], [1.311, 3.487, 23.692], [9.007, 10.49, 23.634], [3.708, 1.734, 21.685], [7.38, 6.048, 13.775], [0.846, 0.002, 17.786], [1.96, 8.882, 14.534], [7.713, 1.736, 23.261], [10.373, 10.49, 22.158], [3.756, 3.482, 23.641], [6.082, 10.347, 18.342], [9.002, 1.762, 19.6], [6.236, 5.238, 21.871], [6.566, 3.49, 23.686], [1.314, 6.984, 23.687], [10.434, 5.172, 18.083], [9.006, 3.488, 23.626], [0.734, 7.148, 17.787], [3.708, 5.233, 21.685], [6.132, 3.683, 18.359], [0.99, 1.738, 21.876], [6.568, 6.989, 23.685], [7.687, 0.263, 19.491], [7.333, 9.784, 14.186], [5.155, 7.35, 14.35], [10.08, 1.838, 17.93], [7.286, 5.582, 18.693], [5.751, 2.014, 14.849], [4.725, 10.204, 14.275], [9.953, 0.151, 12.758], [2.512, 3.549, 14.416], [8.711, 2.915, 10.463], [9.307, 8.33, 14.705], [5.527, 5.403, 13.484], [7.242, 7.866, 14.598], [7.034, 0.523, 16.718], [3.743, 8.633, 13.869], [3.143, 1.724, 14.425], [9.181, 10.472, 14.608], [1.42, 3.76, 15.996], [8.336, 3.602, 13.201], [0.538, 7.609, 14.202], [4.581, 5.88, 11.842], [8.741, 0.856, 10.399]]}, "structure_after_r2SCAN": {"cell_angstrom": [10.5, 10.5, 29.0], "elements": "O O Si O Si O Si O O O O Si O Si O O Si O O O O O O Si O O O O Si O O O Si Si Si O O Si O O Si O Si O O Si Si O O Si O Si Si O Si Si O O O O O O O O O O O Si O O Si Si O O Hf Hf O O O Hf Hf O O O O Hf Hf O Hf O Hf Hf O O O O O O O Hf Hf O O O O O O O O O Hf Hf O O O Hf Hf O O Hf O Hf O O O O Hf O Hf Hf O Hf Hf O O O O O Hf O Hf O O O O O O O O O O Sn Li O Sn Sn O Sn O Sn O Li Sn O O", "tags": "000011001110110101010000001100001000010110110011101011110100011001001010111221221112122122212111212211112111122112121222212221112221122212121221111111111111111111111", "positions_angstrom": [[2.664, 7.051, 7.525], [5.564, 3.476, 7.996], [6.219, 0.589, 7.026], [2.446, 10.055, 8.936], [5.478, 2.736, 11.506], [6.495, 9.878, 9.932], [6.163, 3.412, 6.495], [1.375, 8.033, 5.492], [8.354, 8.965, 11.408], [7.032, 7.065, 10.174], [0.105, 7.229, 12.249], [8.824, 4.387, 7.314], [5.623, 8.302, 11.775], [4.424, 1.261, 13.909], [7.292, 1.156, 8.138], [0.986, 5.313, 10.703], [5.41, 6.345, 6.002], [4.096, 7.327, 9.722], [6.736, 7.254, 5.693], [0.186, 9.845, 10.292], [0.376, 8.959, 7.743], [8.032, 5.595, 7.993], [9.531, 3.603, 8.554], [0.558, 3.048, 8.576], [3.46, 4.846, 8.574], [6.916, 9.828, 6.291], [6.229, 3.764, 12.506], [4.688, 1.59, 12.327], [0.179, 8.973, 6.145], [4.008, 6.889, 5.308], [3.392, 2.081, 8.596], [5.607, 4.732, 5.678], [0.572, 3.893, 11.403], [7.649, 8.38, 6.484], [3.836, 6.4, 8.452], [9.908, 4.815, 6.173], [5.872, 1.86, 6.029], [9.454, 10.184, 11.253], [5.21, 6.528, 7.601], [1.418, 7.723, 9.87], [6.881, 1.954, 15.616], [7.77, 8.082, 8.094], [4.291, 7.397, 11.309], [9.559, 6.803, 9.766], [9.162, 8.438, 5.846], [3.307, 0.58, 7.974], [8.147, 6.83, 9.028], [9.532, 3.742, 11.773], [6.851, 3.307, 16.52], [0.934, 4.253, 6.067], [1.57, 3.708, 12.644], [4.21, 3.451, 8.86], [7.22, 0.801, 9.721], [1.656, 8.894, 17.648], [1.124, 9.153, 9.177], [6.898, 8.564, 10.818], [0.987, 2.714, 5.446], [4.509, 3.458, 10.447], [1.383, 4.032, 7.597], [1.86, 5.415, 5.434], [4.829, 0.07, 7.722], [0.948, 2.879, 10.122], [6.61, 2.055, 10.538], [2.594, 0.757, 6.519], [7.766, 3.491, 6.514], [6.714, 8.562, 18.804], [0.278, 0.039, 5.638], [2.464, 6.873, 5.905], [3.086, 8.209, 12.012], [0.528, 1.597, 7.827], [0.393, 6.792, 10.713], [1.073, 1.298, 6.298], [4.471, 5.36, 17.728], [1.848, 1.702, 17.613], [8.682, 5.198, 19.329], [2.125, 8.85, 23.042], [0.654, 8.853, 21.648], [4.531, 10.55, 19.788], [8.625, 8.861, 21.441], [2.127, 1.848, 23.041], [8.526, 9.019, 19.366], [9.874, 10.614, 19.721], [2.066, 10.593, 19.469], [0.979, 10.601, 23.462], [8.184, 1.917, 14.633], [2.126, 5.346, 23.039], [10.042, 3.599, 21.926], [2.105, 3.758, 19.03], [7.379, 5.351, 23.026], [3.424, 7.099, 23.411], [4.789, 7.1, 21.936], [3.18, 1.803, 19.224], [3.422, 10.599, 23.416], [4.467, 7.124, 19.778], [3.945, 4.676, 14.586], [0.625, 6.701, 15.83], [8.626, 1.85, 21.444], [4.816, 1.875, 17.991], [0.657, 5.349, 21.643], [4.786, 10.6, 21.938], [3.276, 5.386, 19.379], [7.383, 3.41, 19.319], [4.413, 8.901, 17.686], [1.935, 6.86, 19.038], [3.371, 8.854, 21.455], [-0.111, 0.144, 15.806], [9.503, 7.117, 19.712], [4.55, 3.669, 19.832], [6.751, 7.55, 16.319], [5.901, 8.851, 21.642], [4.79, 3.599, 21.935], [0.633, 3.42, 17.658], [9.898, 3.553, 19.83], [5.903, 1.848, 21.649], [9.599, 8.833, 17.718], [10.044, 7.1, 21.924], [3.05, 8.851, 19.213], [8.676, 7.103, 23.394], [6.233, 10.598, 23.46], [7.378, 8.852, 23.027], [8.629, 5.352, 21.44], [5.665, 7.152, 17.828], [0.979, 3.6, 23.462], [8.674, 10.603, 23.404], [3.375, 1.847, 21.455], [7.214, 6.09, 13.702], [0.526, 0.106, 17.653], [1.762, 8.897, 14.48], [7.38, 1.849, 23.031], [10.041, 10.603, 21.928], [3.423, 3.596, 23.411], [5.769, 10.449, 18.117], [8.655, 1.87, 19.372], [5.903, 5.351, 21.641], [6.234, 3.604, 23.456], [0.981, 7.098, 23.457], [10.081, 5.262, 17.886], [8.674, 3.602, 23.397], [0.38, 7.249, 17.691], [3.375, 5.346, 21.455], [5.819, 3.801, 18.122], [0.657, 1.851, 21.646], [6.235, 7.102, 23.455], [7.356, 0.358, 19.289], [7.137, 9.847, 13.987], [4.954, 7.343, 14.334], [9.744, 1.945, 17.715], [6.949, 5.685, 18.471], [5.521, 2.066, 14.754], [4.538, 10.21, 14.267], [9.888, 0.168, 12.706], [2.371, 3.554, 14.383], [8.686, 2.897, 10.424], [9.098, 8.383, 14.577], [5.382, 5.382, 13.458], [7.041, 7.938, 14.439], [6.855, 0.63, 16.571], [3.553, 8.637, 13.862], [2.939, 1.713, 14.342], [8.958, 10.537, 14.465], [1.176, 3.86, 15.856], [8.226, 3.656, 13.116], [0.33, 7.64, 14.147], [4.428, 5.9, 11.842], [8.711, 0.851, 10.355]]}, "run_times": ["melt and quench of 2 cells with the learned potential PET-MAD, 64 runs (165 atoms): 2,043 to 7,352 s each on 4 vCPUs (AMD EPYC, Intel Xeon).", "r²SCAN relaxation, 126 runs (165 atoms): 115 to 735 s each on 16 vCPUs (AMD EPYC, Intel Xeon).", "HSE06 single point, 3 runs (165 atoms): 440 to 572 s each on 16 vCPUs (AMD EPYC)."]}